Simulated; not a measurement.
{"formula": "GeAs", "space_group": "C2/m", "property": "lattice thermal conductivity", "of": {"temperature_K": 300}, "method": {"name": "the phonons' Boltzmann equation with three-phonon, four-phonon and isotope scattering, and wave-like tunnelling between branches, on forces from r²SCAN+rVV10", "program": "The DFT code, phono3py 4.13 and FourPhonon 1.3, with our own scripts for the force constants", "known_error": "In our test of r²SCAN+rVV10 near 300 K on 14 crystals of layers or chains, and none of molecules, it was typically a factor of 1.4 from the measured value, and mostly too high."}, "notes": ["The conductivity is a mean over directions, for the perfect lattice as it is at 0 K, whether or not that survives to this temperature.", "The force constants were fitted to the forces in 118 randomly displaced supercells, with Born charges found by perturbation theory with r²SCAN.", "Across weak bonds the value is the least sure: in three layered crystals, other random supercells moved it by 11 to 24%, and the ratio of the best direction to the worst by up to 37%.", "The strongest bonds set the cubic forces' share, which says little of a loosely held atom.", "The carriers' medians are weighted by the heat that each mode carries, and that of the free path needn't be the product of the other two. These medians follow whichever modes still carry the heat, so more scattering can raise them.", "The carriers' speed along a direction is only its part that way, and the figures that name no direction are of the mean.", "Branches are counted from the lowest at each wavevector.", "The phonons' mesh has 714 wavevectors, and a listed mode's share of the heat is that of all its equivalent wavevectors together. The modes nearest Γ also stand for the longer waves that the mesh misses, so their shares, and those of the lowest frequencies, depend on the mesh.", "The grains' walls are taken to scatter every phonon. The values by axis within one grain have the bulk crystal's tunnelling.", "An element's sites are numbered in the order in which the structure lists them.", "Wavevectors q are in the reciprocal axes of the conventional cell."], "caution": "The crystal's structure or ground state is in some doubt; see the notes after the results.", "values": {"conductivity_W_per_m_K": 14, "conductivity_by_axis_W_per_m_K": {"a": 5.1, "b": 29, "c": 6.9}, "principal_conductivities_W_per_m_K": [2.3, 12, 29], "isotopically_pure_conductivity_W_per_m_K": 15, "conductivity_in_100_nm_grains_W_per_m_K": 6.8, "conductivity_by_axis_within_one_100_nm_grain_W_per_m_K": {"a": 2.2, "b": 14, "c": 2.9}, "frequency_below_which_heat_is_carried_in_100_nm_grains_cm-1": {"50%": 67, "90%": 117}, "percent_of_heat_by_the_lowest_three_branches_in_100_nm_grains": 42, "lattice_thermal_diffusivity_mm2_per_s": 8.9, "isochoric_heat_capacity_MJ_per_m3_K": 1.63, "heat_carriers": {"median_free_path_nm": 93, "median_speed_km_per_s": 2.1, "median_lifetime_ps": 41, "percent_of_heat_capacity_that_carries_half_the_heat": 2.1}, "heat_carriers_along_the_best_direction": {"median_speed_km_per_s": 1.9, "median_lifetime_ps": 36, "percent_of_heat_capacity_that_carries_half_the_heat": 2.2}, "heat_carriers_along_the_worst_direction": {"median_speed_km_per_s": 0.8, "median_lifetime_ps": 59, "percent_of_heat_capacity_that_carries_half_the_heat": 0.44}, "frequency_below_which_heat_is_carried_cm-1": {"50%": 50, "90%": 107}, "percent_of_heat_by_frequency_cm-1": {"0 to 20": 9, "20 to 40": 32, "40 to 60": 21, "60 to 80": 13, "80 to 100": 11, "100 to 120": 9, "over 120": 4}, "percent_of_heat_by_branch": {"1": 14, "2": 21, "3": 24, "4": 9, "5": 5, "6": 3, "7 to 36": 24}, "modes_that_carry_the_most_heat": [{"branch": 3, "at": "q = (0, 1/17, 0)", "equivalent_wavevectors": 2, "frequency_cm-1": 26, "speed_km_per_s": 4.8, "lifetime_ps": 330, "percent_of_heat": 3.9}, {"branch": 3, "at": "q = (0, 1/17, 1/7)", "equivalent_wavevectors": 4, "frequency_cm-1": 31, "speed_km_per_s": 4.5, "lifetime_ps": 190, "percent_of_heat": 3.4}, {"branch": 2, "at": "q = (0, 0, 1/7)", "equivalent_wavevectors": 2, "frequency_cm-1": 11, "speed_km_per_s": 2.4, "lifetime_ps": 800, "percent_of_heat": 2.2}, {"branch": 3, "at": "q = (1/3, 0, 0)", "equivalent_wavevectors": 2, "frequency_cm-1": 25, "speed_km_per_s": 3.7, "lifetime_ps": 190, "percent_of_heat": 1.9}, {"branch": 3, "at": "q = (0, 0, 1/7)", "equivalent_wavevectors": 2, "frequency_cm-1": 22, "speed_km_per_s": 4.4, "lifetime_ps": 170, "percent_of_heat": 1.6}, {"branch": 3, "at": "q = (1/3, 1/17, −1/7)", "equivalent_wavevectors": 4, "frequency_cm-1": 32, "speed_km_per_s": 4.2, "lifetime_ps": 84, "percent_of_heat": 1.5}, {"branch": 3, "at": "q = (1/3, 1/17, 0)", "equivalent_wavevectors": 4, "frequency_cm-1": 37, "speed_km_per_s": 4.3, "lifetime_ps": 72, "percent_of_heat": 1.4}, {"branch": 2, "at": "q = (1/3, 1/17, 0)", "equivalent_wavevectors": 4, "frequency_cm-1": 21, "speed_km_per_s": 2.5, "lifetime_ps": 190, "percent_of_heat": 1.3}], "heat_capacity_weighted_anharmonic_linewidth_percent_of_frequency": 0.44, "cubic_forces_at_classical_thermal_displacements_percent_of_harmonic": 15, "four_phonon_percent_of_heat_carrying_phonons_scattering": 7, "tunnelling_percent_of_conductivity": 0}, "structure": {"cell": {"a": 15.964, "b": 3.783, "c": 9.617, "beta": 102.86}, "sites": [["Ge", "4i", 0.0678, 0, 0.0901], ["Ge", "4i", 0.2576, 0, 0.7117], ["Ge", "4i", 0.3713, 0, 0.578], ["As", "4i", 0.034, 0, 0.3301], ["As", "4i", 0.3426, 0, 0.3171], ["As", "4i", 0.3433, 0, 0.9561]], "relaxed_in": "r²SCAN+rVV10", "starting_structure": "a calculated one from the Materials Project"}, "ground_state": {"method": "r²SCAN+rVV10", "program": "dft", "energy_above_hull_meV_per_atom": 0, "magnetic_order": "none"}, "notes_on_the_results": {"notes": ["The direction of the lowest principal value lies 33° from a.", "The conductivity would be 9% higher without four-phonon scattering, and 10% lower in the relaxation-time approximation.", "Our own correction for the longest sound waves, which phono3py's mesh samples poorly, gives 9% of the conductivity.", "By the fitted force constants, the lowest optical mode at Γ is 55 cm⁻¹, with 53% of its kinetic energy on Ge (23% on Ge2 and 22% on Ge3) and 47% on As (21% on As1 and 15% on As2); and the lowest mode of the waves that double the cell, at q = (0, 0, 1/2), is 22 cm⁻¹, with 58% of its kinetic energy on As (31% on As3 and 17% on As1) and 42% on Ge (30% on Ge1). Under 40 cm⁻¹ the fit can be off by tens of cm⁻¹, and can hide a weak instability.", "A separate calculation of its harmonic spectrum, by frozen waves, found no imaginary mode at its own wavevectors.", "The remaining notes are on the crystal's structure and ground state.", "At its size, the gap in r²SCAN+rVV10 is typically 20 to 40% too narrow, by our tests, and can be under half the real one."]}, "run_times": {"this_property": ["Drawing of randomly displaced supercells: 2 s on 4 vCPUs (AMD EPYC).", "r²SCAN+rVV10 single point, 122 runs: from 7 s (36 atoms, 2×2×2 k-mesh) to 57 s (60 atoms, 18 k-points) on 16 vCPUs, summing to 36 min.", "r²SCAN DFPT permittivity and Born charges with their ground state (12 atoms, 144 k-points, further k-points of its own for the field's response): 1.8 min on 16 vCPUs (AMD EPYC).", "phono3py and FourPhonon, phonon Boltzmann transport with three-phonon scattering and randomly sampled four-phonon processes, after a fit of force constants to given forces (12 atoms, 714 three-phonon q-points): 7.4 min on 16 vCPUs (AMD EPYC).", "Together these used 12 vCPU-hours."]}}